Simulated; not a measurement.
{"material": "amorphous Hf₅₅La₂₅Ta₂₀ oxide", "family": "amorphous high-κ oxides", "design": {"base": "Hf", "second": "La", "second_percent": 25, "third": "Ta", "third_percent": 20, "fourth": null, "fourth_percent": 0, "nitrogen": 0}, "nominal_atomic_percent": {"Hf": 18.49, "La": 8.4, "O": 66.39, "Ta": 6.72}, "method": "One cell of this glass, which learned potentials quenched from the melt and DFT then relaxed. One cell's values scatter about the glass's. Springs kept the hot anions from pairing. So fast a quench leaves more disorder than a real glass has, and the composition may really crystallise or unmix. VASP then calculated the cells in r²SCAN+rVV10 at one k-point, without spin. A cell counts as relaxed if no force is over 0.15 eV/Å. A learned potential proposes how the ions follow a strain or a field, and directions in which it slides are pinned. That can leave one cell's modulus a fifth too high. The moduli are Voigt's averages, an upper bound. Neighbours are counted within 1.32 times the cation's usual distance to its three nearest anions, and their means are over the cations. The mean bond length averages each kind of bond's median. The formation energy is from the elements' crystals and molecules, whose runs had their own cutoff and k-meshes, with no correction. The electrons' responses are plain r²SCAN's. The spectrum is of independent electrons on a finer mesh, with the empty bands raised by HSE06's shift. Tauc's line is fitted where α is 30,000 to 200,000 per cm, and no gap is given where it ends well below the cells' lowest transitions. The index is at 633 nm, from ε∞ in a finite field, with that spectrum's dispersion.", "check_against_measurements": {"summary": "Against measurements on dense films and bulk glasses of oxides and oxynitrides, this method's mean error, and its root-mean-square error in a change, were: density 1% low and 5% (45 cases); Young's modulus 18% low and 21% (29 cases); index 1% high and 3% (34 cases); dielectric constant κ 3% low and 37% (76 cases); Tauc gap 13% low and 23% (31 cases, and 1 with no value). Over amorphous materials of all sorts, they were 1% high and 2% for 50 bond lengths, and 1% high and 13% for 53 coordination numbers. No formation energy or thermal conductivity was compared.", "properties": {"density": {"bar": "met", "least_change_taken_as_resolved": "12%"}, "Young's modulus": {"bar": "missed, with an error in a change of 21% (23% among films), against a bar of 11% and 64% for predicting no change", "least_change_taken_as_resolved": "26%"}, "refractive index": {"bar": "missed, with an error in a change of 4.1% among films, against a bar of 3.5% and 19% for predicting no change", "least_change_taken_as_resolved": "7%"}, "dielectric constant κ": {"bar": "missed, with an error in a change of 37% (45% among films), against a bar of 15% and 90% for predicting no change", "least_change_taken_as_resolved": "57%"}, "Tauc gap": {"bar": "missed, with an error in a change of 23%, against a bar of 9% and 39% for predicting no change", "least_change_taken_as_resolved": "26%"}, "mean bond length": {"bar": "missed, with an error in a change of 2.7% among films, against a bar of 2% and 22% for predicting no change", "least_change_taken_as_resolved": "4%"}, "mean coordination number": {"bar": "missed, with an error in a change of 13% (15% among films), against a bar of 10% and 69% for predicting no change", "least_change_taken_as_resolved": "17%"}}}, "atoms_in_the_cell": {"Hf": 19, "La": 9, "O": 69, "Ta": 7}, "density_g_per_cm3": 8.181, "youngs_modulus_gpa": 119.573, "mean_coordination": 6.457, "mean_bond_length_angstrom": 2.199, "formation_energy_ev_per_atom": -3.598, "bulk_modulus_gpa": 99.487, "shear_modulus_gpa": 46.001, "failures": [], "structure_from_the_learned_potential": {"cubic_cell_side_angstrom": 11.285, "positions_angstrom": {"Hf": [[1.465, 9.5, 7.579], [4.654, 2.419, 3.515], [8.231, 1.815, 5.5], [7.368, 8.391, 6.615], [5.551, 2.8, 6.753], [10.886, 3.782, 4.912], [10.377, 5.592, 2.331], [8.831, 10.201, 4.352], [5.083, 10.822, 8.386], [10.92, 1.497, 10.4], [11.065, 10.29, 2.079], [6.605, 10.117, 11.186], [4.611, 4.947, 1.572], [8.385, 8.037, 1.635], [2.632, 10.367, 4.038], [4.229, 8.177, 6.71], [9.539, 9.363, 9.538], [1.191, 5.783, 7.702], [7.959, 1.513, 9.368]], "La": [[3.382, 5.362, 4.834], [2.422, 2.303, 7.189], [5.367, 5.459, 8.848], [8.533, 1.737, 2.028], [7.47, 5.026, 4.224], [7.844, 4.617, 0.054], [2.926, 10.553, 0.01], [11.199, 7.804, 4.851], [1.543, 2.109, 2.011]], "O": [[9.178, 8.772, 5.686], [4.288, 3.695, 7.968], [2.567, 9.022, 5.638], [0.804, 1.286, 8.691], [4.104, 6.884, 2.495], [3.194, 6.459, 7.165], [1.301, 4.639, 6.013], [1.512, 6.208, 3.604], [10.857, 10.176, 4.076], [5.838, 7.294, 7.6], [5.704, 5.58, 0.043], [4.006, 3.16, 5.358], [10.79, 10.175, 8.011], [7.717, 0.548, 3.986], [6.363, 9.086, 1.648], [1.331, 0.852, 11.212], [10.515, 7.613, 9.619], [4.97, 7.403, 4.958], [9.137, 6.388, 0.782], [9.925, 7.59, 2.875], [9.096, 2.525, 10.894], [10.945, 9.179, 0.4], [6.468, 2.802, 10.029], [0.643, 3.443, 11.267], [3.273, 3.608, 2.727], [1.601, 6.239, 9.821], [10.595, 0.905, 1.516], [4.324, 0.86, 10.003], [9.495, 0.034, 10.225], [4.034, 1.255, 1.434], [3.46, 9.585, 8.05], [0.222, 3.877, 2.998], [9.344, 0.215, 6.045], [5.762, 9.714, 6.802], [10.05, 5.561, 4.388], [8.122, 6.492, 6.223], [0.527, 6.593, 1.088], [4.501, 1.056, 7.253], [6.654, 0.762, 0.508], [7.012, 6.92, 2.75], [1.458, 8.707, 3.002], [2.388, 8.307, 0.532], [8.167, 8.87, 11.02], [5.331, 4.767, 3.509], [6.926, 11.075, 9.293], [8.95, 10.004, 2.28], [1.664, 11.083, 2.38], [7.89, 5.325, 9.102], [1.313, 11.198, 6.476], [3.444, 0.908, 4.124], [9.712, 1.795, 8.362], [9.537, 2.439, 4.097], [0.191, 2.164, 6.075], [8.2, 8.878, 8.258], [0.745, 7.684, 7.131], [6.644, 4.505, 6.943], [5.838, 3.16, 1.57], [3.707, 3.51, 10.989], [4.218, 9.566, 3.231], [6.976, 9.077, 4.424], [2.741, 5.518, 0.854], [10.466, 5.371, 7.692], [1.813, 4.047, 8.78], [8.753, 4.287, 2.248], [7.244, 1.783, 7.382], [1.446, 9.234, 9.635], [6.455, 2.645, 4.774], [8.993, 3.721, 6.124], [4.976, 9.637, 10.279]], "Ta": [[0.712, 7.831, 10.727], [10.887, 0.706, 7.202], [8.613, 5.148, 7.394], [2.194, 7.167, 2.099], [5.107, 1.99, 0.022], [2.047, 4.44, 10.623], [5.644, 8.28, 3.322]]}}, "structure_relaxed_by_dft": {"cubic_cell_side_angstrom": 11.249, "positions_angstrom": {"Hf": [[1.51, 9.514, 7.551], [4.684, 2.43, 3.517], [8.154, 1.776, 5.696], [7.297, 8.272, 6.525], [5.373, 2.693, 6.769], [10.79, 3.766, 4.946], [10.476, 5.575, 2.323], [8.793, 10.155, 4.368], [5.189, 10.888, 8.263], [10.913, 1.515, 10.636], [11.061, 10.114, 2.134], [6.592, 10.088, 11.156], [4.651, 4.942, 1.59], [8.417, 8.025, 1.622], [2.648, 10.317, 3.957], [4.208, 8.15, 6.733], [9.456, 9.342, 9.432], [1.169, 5.785, 7.711], [7.937, 1.47, 9.295]], "La": [[3.334, 5.344, 4.829], [2.246, 2.347, 7.176], [5.38, 5.375, 8.911], [8.499, 1.642, 2.142], [7.537, 4.876, 4.127], [7.936, 4.603, 0.039], [2.985, 10.579, 11.232], [11.186, 7.767, 4.872], [1.619, 2.078, 2.093]], "O": [[9.118, 8.608, 5.599], [4.171, 3.724, 7.932], [2.527, 9.067, 5.624], [0.358, 1.529, 8.723], [4.128, 6.85, 2.516], [3.132, 6.438, 7.11], [1.269, 4.602, 6.015], [1.462, 6.17, 3.511], [10.85, 10.164, 4.132], [5.774, 7.211, 7.593], [5.773, 5.553, 0.085], [3.914, 3.138, 5.327], [10.759, 10.105, 7.934], [7.641, 0.538, 4.073], [6.385, 9.03, 1.646], [1.557, 1.093, 11.131], [10.512, 7.634, 9.525], [4.948, 7.404, 4.967], [9.197, 6.384, 0.812], [10.051, 7.713, 2.781], [9.134, 2.566, 10.722], [10.893, 9.177, 0.357], [6.503, 2.844, 9.991], [0.623, 3.566, 0.159], [3.312, 3.609, 2.663], [1.632, 6.253, 9.794], [10.606, 0.825, 1.417], [4.464, 0.904, 9.943], [9.537, 0.131, 9.972], [4.149, 1.232, 1.447], [3.508, 9.61, 8.021], [0.24, 3.803, 3.069], [9.263, 0.093, 6.011], [5.766, 9.648, 6.756], [10.028, 5.599, 4.322], [7.915, 6.333, 6.146], [0.587, 6.601, 1.028], [4.197, 1.034, 7.215], [6.741, 0.788, 0.46], [7.065, 6.875, 2.764], [1.453, 8.687, 3.005], [2.401, 8.35, 0.539], [8.185, 8.868, 10.987], [5.315, 4.717, 3.561], [7.048, 10.905, 9.289], [8.931, 10.049, 2.285], [1.679, 10.994, 2.269], [7.898, 5.503, 9.124], [1.323, 0.055, 6.66], [3.344, 0.949, 4.018], [9.193, 1.872, 7.77], [9.391, 2.41, 4.145], [0.094, 2.096, 5.993], [8.188, 8.726, 8.15], [0.759, 7.677, 7.131], [6.738, 4.147, 7.259], [5.929, 3.155, 1.628], [3.749, 3.525, 10.998], [4.223, 9.515, 3.166], [6.936, 9.062, 4.41], [2.83, 5.588, 0.818], [10.41, 5.346, 7.59], [1.705, 4.028, 8.824], [8.857, 4.239, 2.203], [6.768, 1.313, 7.402], [1.482, 9.297, 9.603], [6.401, 2.618, 4.863], [8.899, 3.764, 6.015], [4.977, 9.646, 10.214]], "Ta": [[0.731, 7.867, 10.651], [10.734, 0.687, 7.213], [8.528, 5.112, 7.405], [2.231, 7.163, 2.052], [5.167, 2.037, 0.027], [2.049, 4.446, 10.634], [5.654, 8.21, 3.303]]}}, "run_times": ["melt and quench on the learned potential PET-MAD-S 1.6 (with VASP's single points, to correct its pressure), 6 runs (96 to 104 atoms): 7,466 to 8,457 s each on 4 vCPUs (AMD EPYC).", "r²SCAN+rVV10 relaxation in VASP, 6 runs (96 to 104 atoms): 516 to 3,133 s each on 16 vCPUs (AMD EPYC, Intel Xeon).", "r²SCAN response to a field in VASP, 4 runs (98 to 104 atoms): 2,062 to 3,987 s each on 16 vCPUs (AMD EPYC, Intel Xeon).", "r²SCAN+rVV10 force constants in VASP, 4 runs (98 to 104 atoms): 1,146 to 2,071 s each on 16 vCPUs (AMD EPYC, Intel Xeon).", "r²SCAN+rVV10 elastic constants in VASP, 6 runs (96 to 104 atoms): 1,728 to 5,448 s each on 16 vCPUs (AMD EPYC, Intel Xeon).", "HSE06 levels in VASP, 4 runs (98 to 104 atoms): 382 to 706 s each on 16 vCPUs (AMD EPYC, Intel Xeon).", "r²SCAN optical spectrum in VASP, 4 runs (98 to 104 atoms): 853 to 1,034 s each on 16 vCPUs (Intel Xeon)."]}